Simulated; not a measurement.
{"formula": "C20H28NiS6", "space_group": "P-1", "property": "spin–orbit splittings at the band edges", "method": {"name": "r²SCAN with spin–orbit coupling", "program": "dft", "known_error": "In our tests on 11 semiconductors with no atom heavier than tellurium, r²SCAN's split-off energies were typically 5% under the measured ones (in Carrier and Wei, arXiv:cond-mat/0403409), while its gaps are usually too narrow, and its spin splittings have had only one test against measurement (Sakano et al., arXiv:1205.3005)."}, "notes": ["The bands, and so the gap, were made self-consistent with spin–orbit coupling, with no atom moved.", "The crystal has an inversion, which with time reversal keeps every level twofold, so no band's spins are split.", "Coordinates of k are in the reciprocal axes of the conventional cell."], "caution": "The crystal's structure or ground state is in some doubt; see the notes after the results.", "structure": {"cell": {"a": 5.555, "b": 8.234, "c": 12.189, "alpha": 96.82, "beta": 98.5, "gamma": 100.03}, "sites": [["Ni", "1a", 0, 0, 0], ["C", "2i", 0.0356, 0.5103, 0.2852], ["C", "2i", 0.0651, 0.3445, 0.6588], ["C", "2i", 0.1759, 0.6165, 0.7838], ["C", "2i", 0.2324, 0.576, 0.2178], ["C", "2i", 0.2851, 0.953, 0.6225], ["C", "2i", 0.3112, 0.7721, 0.6284], ["C", "2i", 0.3395, 0.7355, 0.7474], ["C", "2i", 0.4631, 0.1832, 0.1639], ["C", "2i", 0.4786, 0.272, 0.4304], ["C", "2i", 0.488, 0.2385, 0.0606], ["H", "2i", 0.0875, 0.7509, 0.3896], ["H", "2i", 0.1223, 0.449, 0.3511], ["H", "2i", 0.1652, 0.2869, 0.7226], ["H", "2i", 0.1309, 0.9825, 0.662], ["H", "2i", 0.1579, 0.6488, 0.1562], ["H", "2i", 0.1387, 0.6922, 0.5826], ["H", "2i", 0.1917, 0.3865, 0.6027], ["H", "2i", 0.2519, 0.9743, 0.5351], ["H", "2i", 0.3021, 0.4752, 0.1741], ["H", "2i", 0.3, 0.1935, 0.3909], ["H", "2i", 0.3889, 0.6591, 0.2734], ["H", "2i", 0.4537, 0.0397, 0.6655], ["H", "2i", 0.4645, 0.4019, 0.4272], ["H", "2i", 0.4875, 0.7461, 0.4817], ["S", "2i", 0.201, 0.0408, 0.1677], ["S", "2i", 0.2519, 0.6076, 0.9267], ["S", "2i", 0.2775, 0.164, 0.9426]], "relaxed_in": "r²SCAN+rVV10", "starting_structure": "a measured one from the Crystallography Open Database"}, "values": {"r²SCAN_gap_without_the_coupling_eV": 0.66, "r²SCAN_gap_with_the_coupling_eV": 0.66, "valence_top_at": "near k = (−0.5, 0.38, 0.12)", "conduction_bottom_at": "zone-boundary point k = (−0.5, 0.5, 0.5)", "valence_spin_splitting_meV": 0, "valence_spin_splitting_coefficient_α_eV_Å": 0, "conduction_spin_splitting_meV": 0, "conduction_spin_splitting_coefficient_α_eV_Å": 0}, "ground_state": {"method": "r²SCAN+rVV10", "program": "dft", "energy_above_hull_meV_per_atom": 93, "magnetic_order": "none"}, "notes_on_the_results": {"notes": ["Without the coupling, neither edge is a threefold level that lies clear of the other bands, so no split-off energy is given.", "The remaining notes are on the crystal's structure and ground state.", "In our tests on crystals of molecules, so narrow a gap in r²SCAN+rVV10 was typically 40 to 50% narrower than HSE06's."]}, "run_times": {"this_property": ["r²SCAN single point, 2 runs (55 atoms): 6 s (20 k-points) and 21 s (84 k-points) on 16 vCPUs (AMD EPYC).", "r²SCAN single point with band energies, 2 runs (55 atoms, 48 k-points): 20 s (bands at 45 k-points) and 26 s (bands at 154 k-points) on 16 vCPUs (AMD EPYC).", "r²SCAN+SOC single point with band energies (55 atoms, 30 k-points, with a search for the band edges over many further k-points): 29 s on 16 vCPUs (AMD EPYC).", "Together these used 27 vCPU-minutes."]}}